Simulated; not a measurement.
{"formula": "K3Pm2DyS6", "space_group": "C2/m", "property": "orbital make-up of the electronic states", "method": {"name": "r²SCAN+rVV10, with Löwdin's projections of the states", "program": "our DFT code", "known_error": "In our tests on 61 crystals, our DFT code and VASP agreed within 0.05 eV on a centre and 1 point on a share nine times in ten, but another choice of orbitals often changes a share by 10 to 60% of itself, and typically moves a centre by 0.1 eV, or by 0.3 for an early metal's d and 0.7 for a metal's p."}, "notes": ["Our DFT code projects the states on free atoms' orbitals, made orthogonal by Löwdin's method, and our own script averages over energy, so counts and shares are approximate.", "A shell's centre is the mean energy of the middle 80% of its filled states, over all its element's atoms, and its marks are the means around their 10% and 90% points. Its count includes its share of the bonds, so a formally empty shell has one too.", "Energies are from the valence-band top, and states are counted down to −17 eV. A shell may have gaps between its marks, so its centre is a mean and needn't be a level. Weight in a distant band can pull a mark far out, and the centre too.", "The shares of the highest filled and the lowest empty state are means over any states that are degenerate with them. Those within 0.3 eV can differ, since a flatter band nearby can outweigh that state.", "The rest of the states lies in shells that aren't named, such as most elements' outer s, or in no orbital, as between the atoms. Most metals' empty p shells aren't projected on, so their neighbours' counts and shares take in part of that weight.", "The d shells of Pm and Dy are wide enough to take in part of the neighbours' states, so their weight in the filled states can be too high.", "The remaining notes are on the crystal's structure and ground state.", "Pm and Dy are calculated as trivalent, with their 4f electrons held in the core, so those moments and levels are left out. Their PAW files are pslibrary's, regenerated with an added f projector that was set by agreement with VASP.", "The gap in r²SCAN+rVV10 is usually too narrow, but the 4f levels that are left out, above all Pr's and Tb's, can really lie inside a wide gap, and make the real one narrower still."], "values": {"filled_shells": {"K 3p": {"electrons_per_atom": 6.0, "centre_eV": -12.64, "lower_mark_eV": -12.8, "upper_mark_eV": -12.3}, "Pm 5d": {"electrons_per_atom": 1.8, "centre_eV": null, "lower_mark_eV": null, "upper_mark_eV": -1.1}, "Dy 5d": {"electrons_per_atom": 1.8, "centre_eV": null, "lower_mark_eV": null, "upper_mark_eV": -1.1}, "S 3p": {"electrons_per_atom": 4.9, "centre_eV": -1.34, "lower_mark_eV": -2.4, "upper_mark_eV": -0.4}}, "shares_within_0.3_eV_of_the_valence_band_top_percent": {"S 3p": 96, "Pm 5d": 1, "Dy 5d": 1, "the rest": 2}, "shares_within_0.3_eV_of_the_conduction_band_bottom_percent": {"Pm 5d": 55, "Dy 5d": 20, "S 3p": 9, "the rest": 16}, "shares_of_the_highest_filled_state_percent": {"S 3p": 98, "the rest": 1}, "shares_of_the_lowest_empty_state_percent": {"Pm 5d": 55, "Dy 5d": 21, "S 3p": 7, "the rest": 17}}, "structure": {"cell": {"a": 7.098, "b": 12.295, "c": 7.653, "beta": 108.02}, "sites": [["K", "2a", 0, 0, 0], ["K", "4g", 0, 0.3324, 0], ["Pm", "4h", 0, 0.1665, 0.5], ["Dy", "2d", 0, 0.5, 0.5], ["S", "4i", 0.2431, 0, 0.7078], ["S", "8j", 0.2324, 0.3368, 0.7077]], "relaxed_in": "r²SCAN+rVV10", "starting_structure": "a calculated one from the Alexandria database"}, "ground_state": {"method": "r²SCAN+rVV10", "program": "our DFT code", "energy_above_hull_meV_per_atom": 2, "magnetic_order_without_4f_moments": "none"}, "notes_on_the_results": {"notes": ["Part of Pm 5d lies far down, among the s bands, which pull its lower mark down to −10.7 eV, and can pull its centre too, which comes out at −2.62 eV, so neither is given as a value.", "Part of Dy 5d lies far down, among the s bands, which pull its lower mark down to −10.9 eV, and can pull its centre too, which comes out at −2.72 eV, so neither is given as a value.", "The highest energy at which K 3p holds most of the states is −12.49 eV, and the next band begins 0.80 eV above that."]}, "run_times": {"this_property": ["Our DFT code, r²SCAN+rVV10 single point with density of states (12 atoms, 100 k-points, 800-point k-mesh for the density of states): 48 s on 16 vCPUs (Intel Xeon)."]}}